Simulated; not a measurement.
{"title": "A matched pair for the selective deposition of SiO₂: Si(OH)(OtBu)₃, with no inhibitor, on Cu(111) and on SiO₂", "precursor": "Si(OH)(OtBu)₃ [tris(tert-butoxy)(hydroxy)silane]", "series": ["Selective deposition: Si(OH)(OtBu)₃ [tris(tert-butoxy)(hydroxy)silane], with no inhibitor, on two surfaces. The first is each member in turn, and the second is amorphous SiO₂ with 4.1 OH per nm²", "Selective deposition: each precursor, with no inhibitor, on two surfaces. The first is bare Cu(111), and the second is amorphous SiO₂ with 4.1 OH per nm²"], "method": "Plane-wave PAW DFT, on periodic slabs. Learned potentials quenched any glass and proposed the poses and paths, and r²SCAN+rVV10 refined the lowest, so it gives the structures, bond lengths and charges. The other functionals' energies are single points on those structures, with hybrids only where the slab has a gap. A lower pose or path may exist, and only a few sorts of first reaction were searched.", "known_errors": "Such calculations failed our test of whether they predict a measured selectivity. A kinetic rule, which we fixed beforehand, turned their energies into a call of growth on one surface, on the other, or with no selectivity. It was right for 22 of 50 published cases (44%), where always saying “no selectivity” is right for 25. Of the 25 selective cases it got 6 and had 3 backwards, and it called 9 of the other 25 selective. Where all the functionals agreed it was right for 19 of 38. On 24 further cases it got 11, as does that same guess. This tests the slabs, the energies and that rule together, and says nothing of any one energy's accuracy. The simpler comparisons of rates that are given here weren't tested themselves, and neither they nor the methods' agreement should be read as a forecast of whether or where a film grows. Each surface is one small, ideal patch, which is taken to stay as it is. A rate is that of the most reactive site that was found, however scarce, so a face with few such sites can seem as reactive as one with many. Steps, grain boundaries, dirt, later reactions, the precursor's decomposition in the gas and the growth of nuclei are left out, so a ratio of first steps' rates isn't a film's selectivity. This method's transition states missed our check against measurements: r²SCAN+rVV10 put 18 of 19, mostly of small molecules on silicon and metals, lower against the gas than experiments do, and was off by 0.38 eV on average (76% of their mean size, or 3.7 decades in a rate at 250 °C), and rev-vdW-DF2 by 0.30 eV (59%). A second check judged r²SCAN+rVV10's mean errors by pass marks that we fixed beforehand. Its measurements are mostly of small molecules, and its desorptions mostly of weakly bound ones, near 200 K. The 55 free-energy barriers to desorption from metals were 22% off, mostly too high, which passes, but is no better than guessing one value for all (rev-vdW-DF2 was 30% off, mostly too low, and misses). Without Au and Ag r²SCAN+rVV10's error is 32%, which would miss. The 31 on bare oxides and graphite were 18% off, which passes (rev-vdW-DF2 was 29% off, and misses). The 20 prefactors of desorption were 1.5 decades off, mostly too high, which only just passes, but is no better than guessing one value for all. The 16 free-energy barriers to a first reaction on metals were 26% off, mostly too low, which misses (rev-vdW-DF2 was 26% off, mostly too low, and misses). The 14 free-energy barriers to a layer's decomposition on metals were 51% off, mostly too high, which misses, and is no better than guessing one value for all (rev-vdW-DF2 was 50% off, and misses). The worst was four times too high, in a perfect layer that left its fragments no free site, and 3 more layers gave no value. The 10 chances that a precursor reacts at a collision were 4.2 decades off, too high in 8, which misses, and is no better than guessing one value for all (rev-vdW-DF2 was 4.0 decades off, too high in 8, and misses). About half of those references are our estimates from the dose that saturates a face, whereas the calculation is for its best site. The 12 chances that H₂ or CH₄ reacts at a collision with a metal were 1.6 decades off, too high in 12, which passes (rev-vdW-DF2 was 1.0 decades off, too high in 10, and passes). The 43 full layers' densities were 27% off, which misses. On metals the outcome was right for 42 of 43 molecules that react on heating, and 18 of 27 that leave whole, which misses. Another 5 of its slowest cases hadn't ended. No rate was checked for a precursor of Mo, Ru or Hf, on a native oxide, or for any precursor on a layer. The SiO₂ slab isn't in its lowest form. The values here count from the slab as it was prepared, unless they say otherwise.", "definitions": "Energies are electronic ones, in eV, with no zero-point term. A binding energy, a top and a reaction energy count from the surface and the molecule apart, and are negative where they lie lower. A reaction's top is its highest saddle, or what stands in for one, and its products may lie higher still. Its barrier is that top above the whole molecule's bound state, as it's given. No barrier was searched between that state and the gas or a path's start, so the desorption barrier is taken as the binding's size. A reaction's values are those of the site where its path was followed, and its product may lie lower at another. A table of the fastest reaction's rates takes each method's own fastest at each temperature. A star marks what is bound to the surface, and ·H a molecule or ligand that has taken up a hydrogen.", "rates": {"about": "Rates are by transition-state theory, from each named method's energies on r²SCAN+rVV10's structures, with a value for each temperature. The spread is the range of the methods' logarithms. rev-vdW-DF2 and optB88-vdW are close kin, so their agreement shows little. Gases are ideal, with their translation, rigid rotation, symmetry number and spin. Calculated vibrations are r²SCAN+rVV10's harmonic ones, of the whole molecule and of the surface's light atoms that it engages. A small imaginary one counts as real, and any under 50 cm⁻¹ is raised to that. Estimated vibrations come from a rule of ours, which turns a gas's rigid motions into soft vibrations and is fitted to calculated ones, so their prefactors are only typical ones. On 919 calculated states, most of them outside that fit, it misses the free energy's thermal part by 12% on average (about 13-fold in a rate at 280 °C), and by far more with bulky ligands, so it's shifted to match a like calculated state where there is one. Every site is taken to cover 0.2 nm², to match the calculated one, to ignore its neighbours and to trap each molecule that strikes it while it's empty. Desorption follows from that by detailed balance. “At once” marks a constant over kT/h, about 10¹³ s⁻¹, where this theory fails and no spread is given. A reaction's rate is how fast an unreacted site is converted for good, if that were its only reaction. A product can fall back until its by-product leaves, or until a further step uses it up, which is assumed to take a second. Only the time that a site spends unreacted is counted, so a rate can exceed that step's. An H atom that splits off an arriving molecule on a metal is assumed not to return. The rate includes the wait for a molecule, so it can't exceed the collisions, and methods that all reach that limit may still differ on the barrier. Tunnelling, other conformers and a weakly bound molecule's free gliding are left out, so the spread isn't the whole error. These are single steps on an ideal face, and not rates of growth.", "celsius": [150, 250, 350], "pressures_Pa": {"precursor": 10}}, "surfaces": {"Cu(111)": {"is": "bare Cu(111)", "work_function_eV": {"r²SCAN+rVV10": 4.94}}, "SiO₂": {"is": "amorphous SiO₂ with 4.1 OH per nm²", "note": "This is one patch of 1.5 nm² of one glass, whose sites differ from each other and from other patches'. It has strained small rings, and hollows about 5 Å deep.", "slab's_band_edges_from_the_vacuum_eV": {"r²SCAN+rVV10": {"highest_filled": -8.15, "lowest_empty": -1.93}, "HSE06-D3(BJ)": {"highest_filled": -9.09, "lowest_empty": -1.75}}}}, "precursor_on_the_clean_surfaces": {"Cu(111)": {"cell": "1.48 nm², 108 atoms before the gas, 3×3 k-points and 540 eV", "whole_molecule": {"held_by": "1 bond between its O and the face's Cu", "shortest_distances_Å": {"its O to the face's Cu": 2.11}, "bader_charge_of_the_bound_molecule_e": -0.05, "binding_energy_eV": {"r²SCAN+rVV10": -1.31, "rev-vdW-DF2": -0.94, "optB88-vdW": -1.22, "spread": "0.37 eV (28%)"}, "vibrations": "calculated", "desorption": {"log10_prefactor_per_second_at_250_C": 18.3, "log10_rate_constant_per_second": {"r²SCAN+rVV10": [3.4, 6.3, 8.2], "rev-vdW-DF2": [7.8, 9.9, 11.2], "optB88-vdW": [4.4, 7.1, 8.9], "spread": [4.4, 3.6, 3.0]}}}, "fastest_reaction_by_r²SCAN+rVV10_at_250_C": {"equation": "Si(OH)(OtBu)₃ → C₁₂H₂₇O₄Si* + H*, by O–H scission", "doubts": ["Some of these results are doubtful; see the notes after them."], "sort": "scission of its O–H bond", "lengths_at_its_top_Å": {"O–H, parting": 1.36}, "bader_charge_of_the_gas's_atoms_at_its_end_e": -0.99, "barrier_eV": {"r²SCAN+rVV10": 0.89, "rev-vdW-DF2": 0.97, "optB88-vdW": 1.01, "spread": "0.12 eV (13%)"}, "top_eV": {"r²SCAN+rVV10": -0.41, "rev-vdW-DF2": 0.03, "optB88-vdW": -0.22, "spread": "0.44 eV (107%)"}, "reaction_energy_eV": {"r²SCAN+rVV10": -1.91, "rev-vdW-DF2": -1.18, "optB88-vdW": -1.46, "spread": "0.73 eV (38%)"}, "vibrations": "calculated", "log10_prefactor_per_second_at_250_C": 12.7, "notes_on_the_results": {"doubts": ["Its reaction energy is that of a lower form of the product, to which no way was calculated."]}}, "log10_rate_of_the_fastest_reaction_per_site_per_second": {"r²SCAN+rVV10": [3.9, 3.6, 2.9], "rev-vdW-DF2": [-0.3, -0.6, -0.7], "optB88-vdW": [2.5, 1.8, 1.3], "spread": [4.2, 4.2, 3.6]}, "other_reactions": [{"equation": "Si(OH)(OtBu)₃ → C₁₂H₂₇O₄Si* + H*, by C–H scission", "doubts": ["Some of these results are doubtful; see the notes after them."], "r²SCAN+rVV10": {"top_eV": 0.14, "reaction_energy_eV": -0.69}, "notes_on_the_results": {"doubts": ["Its reaction energy is that of a lower form of the product, to which no way was calculated."]}}, {"equation": "Si(OH)(OtBu)₃ → Si(OtBu)₃* + OH*", "doubts": ["Some of these results are doubtful; see the notes after them."], "r²SCAN+rVV10": {"top_eV": 0.21, "reaction_energy_eV": -0.45}, "notes_on_the_results": {"doubts": ["At 250 °C its product mostly falls back.", "Its reaction energy is that of a lower form of the product, to which no way was calculated."]}}]}, "SiO₂": {"cell": "1.45 nm², 101 atoms before the gas, 1×1 k-points and 540 eV", "whole_molecule": {"held_by": "2 hydrogen bonds between its O and the face's H", "shortest_distances_Å": {"its O to the face's H": 1.61}, "bader_charge_of_the_bound_molecule_e": 0.08, "binding_energy_eV": {"r²SCAN+rVV10": -1.54, "rev-vdW-DF2": -1.44, "optB88-vdW": -1.87, "HSE06-D3(BJ)": -1.63, "ωB97M-V": -1.57, "spread": "0.43 eV (28%)"}, "vibrations": "calculated", "desorption": {"log10_prefactor_per_second_at_250_C": 19.8, "log10_rate_constant_per_second": {"r²SCAN+rVV10": [2.5, 5.8, 8.0], "rev-vdW-DF2": [3.6, 6.7, 8.8], "optB88-vdW": [-1.4, 2.7, 5.4], "HSE06-D3(BJ)": [1.4, 4.9, 7.3], "ωB97M-V": [2.2, 5.6, 7.8], "spread": [5.0, 4.0, 3.4]}}}, "fastest_reaction_by_r²SCAN+rVV10_at_250_C": {"equation": "Si(OH)(OtBu)₃ → C₁₂H₂₇O₄Si* + H*, by O–H scission, opening one of the face's Si–O bonds", "doubts": ["Some of these results are doubtful; see the notes after them."], "sort": "scission of its O–H bond", "lengths_at_its_top_Å": {"O–H, parting": 1.16, "O–Si, parting": 1.85, "H–O, forming": 1.24, "O–Si, forming": 1.78}, "bader_charge_of_the_gas's_atoms_at_its_end_e": -0.14, "barrier_eV": {"r²SCAN+rVV10": 1.27, "rev-vdW-DF2": 1.26, "optB88-vdW": 1.32, "HSE06-D3(BJ)": 1.3, "ωB97M-V": 1.3, "spread": "0.06 eV (5%)"}, "top_eV": {"r²SCAN+rVV10": -0.26, "rev-vdW-DF2": -0.18, "optB88-vdW": -0.54, "HSE06-D3(BJ)": -0.33, "ωB97M-V": -0.26, "spread": "0.36 eV (138%)"}, "reaction_energy_eV": {"r²SCAN+rVV10": -1.61, "rev-vdW-DF2": -1.4, "optB88-vdW": -1.84, "HSE06-D3(BJ)": -1.61, "ωB97M-V": -1.69, "spread": "0.44 eV (27%)"}, "vibrations": "calculated", "log10_prefactor_per_second_at_250_C": 12.6, "notes_on_the_results": {"doubts": ["By r²SCAN+rVV10 at 250 °C its product mostly falls back, so its rate rests on the assumed further step, and would be higher if that is quicker.", "Its reaction energy is that of a lower form of the product, to which no way was calculated."]}}, "log10_rate_of_the_fastest_reaction_per_site_per_second": {"r²SCAN+rVV10": [-1.6, -2.0, -2.8], "rev-vdW-DF2": [-1.9, -3.7, -3.6], "optB88-vdW": [-2.2, -1.2, -0.5], "HSE06-D3(BJ)": [-2.0, -2.0, -2.6], "ωB97M-V": [-1.9, -1.3, -2.9], "spread": [0.6, 2.5, 3.1]}, "other_reactions": [{"equation": "O–H* + Si(OH)(OtBu)₃ → O–Si(OH)(OtBu)₂* + tBuOH", "r²SCAN+rVV10": {"top_eV": -0.19, "reaction_energy_with_the_by_product_in_the_gas_eV": -1.13}}, {"equation": "OH* + Si(OH)(OtBu)₃ → C₁₂H₂₇O₄Si* + H₂O", "r²SCAN+rVV10": {"top_eV": -0.05, "reaction_energy_with_the_by_product_in_the_gas_eV": -0.79, "the_same_with_the_product_settled_to_a_lower_form_which_the_rates_do_not_use_eV": -0.9}}, {"equation": "O–H* + Si(OH)(OtBu)₃ → O–Si(OtBu)₃* + H₂O", "r²SCAN+rVV10": {"top_eV": 0.05, "reaction_energy_with_the_by_product_in_the_gas_eV": -1.06}}]}}, "comparison": {"about": "These are calculated steps on ideal slabs, and no forecast of whether or where a film grows, even where the methods agree. A rule that we built on such steps called 22 of 50 published cases of selective deposition rightly (44%), where always saying “no selectivity” gets 25. What follows comes from the same states as the rates above. The precursor's uptake is how often an empty site gains it for at least a second. Where the bound molecule stays that long, every collision is assumed to count, less any that a calculated saddle before that state turns back. Otherwise it's the collisions times the chance of its likeliest reaction that leaves its central atom there. It has a range where a product can fall back or carry that atom off, or where the whole molecule, if it ignored its neighbours, would fill most sites but leaves within a second, as the further step that uses that state up takes a second or no time. Where r²SCAN+rVV10 has a by-product leave within that second, its calculated exit is the further step, and gives no range.", "log10_of_the_precursor's_uptake_on_Cu(111)_over_that_on_SiO₂": {"r²SCAN+rVV10": ["-0.1 to 4.1", "4.2 to 5.6", "3.9 to 5.7"], "rev-vdW-DF2": ["-4.5 to 1.0", "0.8 to 3.1", "0.9 to 2.9"], "optB88-vdW": [-1.5, "-2.3 to 1.6", "0.0 to 1.8"], "spread": [5.6, 6.5, 3.9]}, "at_250_C": "By r²SCAN+rVV10, on Cu(111) the precursor is taken up by reacting (Si(OH)(OtBu)₃ → C₁₂H₂₇O₄Si* + H*, by O–H scission), at about 10^4 s⁻¹. On SiO₂ the precursor is taken up by reacting (Si(OH)(OtBu)₃ → C₁₂H₂₇O₄Si* + H*, by O–H scission, opening one of the face's Si–O bonds), at about 10^-2 s⁻¹, or at about 10^-1 s⁻¹ if that product, which can fall back, is used up at once. Its calculated uptake is at least tenfold faster on Cu(111) by r²SCAN+rVV10, but left undecided between the two by rev-vdW-DF2 and optB88-vdW. It's over 1 s⁻¹ on both by optB88-vdW."}, "run_times": {"about": "Measured hours of all the calculations that this pair draws on, most of which other records share. A card is a GPU.", "programs": ["dft", "dft", "PET-MAD-S 1.6.0", "simple-dftd3 1.7"], "r²SCAN+rVV10": {"core_hours": 1354.08}, "rev-vdW-DF2": {"core_hours": 101.29}, "optB88-vdW": {"core_hours": 90.24}, "HSE06-D3(BJ)": {"core_hours": 31.75}, "ωB97M-V": {"core_hours": 101.41, "card_hours": 0.01}, "searches, and other runs": {"core_hours": 360.42, "card_hours": 0.14}}}